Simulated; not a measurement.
{"formula": "Sc4SiCBi", "space_group": "Cmcm", "property": "optical response and colour of a metal", "method": {"name": "r²SCAN", "program": "dft", "known_error": "In our tests on 21 metals, its reflectance near 633 nm missed the measured one by 4 percentage points in the median, but by 19 to 28 in copper, TiN and AuAl₂, and in an earlier test by 38 in VN."}, "notes": ["The spectrum is that of independent particles, without local fields or spin–orbit coupling. The free electrons' damping isn't calculated, but taken as 0.1 eV. The transitions between bands are smeared by 0.1 eV, and their lifetimes, which would smooth peaks and dips, are left out.", "A reflectance is a flat surface's at normal incidence, and the colour is that of its mirror reflection in daylight. They and ε are means over polarisations. The film is free-standing and has that mean ε, and the sunlight is AM1.5G. The sphere is far smaller than the wavelength, and a value for a range is a mean over photon energy. The dip is the lowest clear local minimum from 390 to 750 nm, and its place is only rough.", "The lowest plasmon is taken as the first energy at which ε₁ rises through zero with an ε₂ under 2, or under 5 if that zero is sharp. The strongest peak of energy loss can lie far higher. Over 8 eV ε₁ often grazes zero, so the plasmon can be many eV wide, and another zero could have counted. Its energy hasn't been tested against measurement."], "values": {"unscreened_plasma_energy_of_free_electrons_eV": 2.22, "least_unscreened_plasma_energy_over_polarisations_eV": 2.14, "polarisation_of_plasmon_and_onset": "none, as they are those of the mean ε", "lowest_plasmon_eV": 15.16, "interband_onset_eV": null, "reflectance_percent": {"450 nm": 42, "550 nm": 45, "633 nm": 44, "650 nm": 43}, "permittivity_at_633_nm": {"ε1": 9.5, "ε2": 15}, "dip_in_reflectance": {"wavelength_nm": 480, "reflectance_percent": 40}, "interband_ε2": {"0.5 eV": 19, "0.75 eV": 19, "1 eV": 20, "1.25 eV": 14, "1.5 eV": 13, "2 eV": 15, "3 eV": 13, "5 eV": 8.5}, "colour_CIELAB": {"L*": 72, "a*": -1, "b*": 3, "C*": 3}, "sunlight_absorbed_by_an_opaque_piece_percent": 56, "daylight_through_a_10_nm_film_percent": 29, "width_of_hyperbolic_range_eV": 0.0, "absorption_of_a_small_sphere_in_water_um2_per_um3": {"400 to 700 nm": 13, "700 to 1350 nm": 5.9}, "mean_interband_ε2_from_800_to_2500_nm": 17}, "structure": {"cell": {"a": 6.236, "b": 14.572, "c": 6.252}, "sites": [["Sc", "4c", 0, 0.0869, 0.25], ["Sc", "4c", 0, 0.4002, 0.25], ["Sc", "8d", 0.25, 0.25, 0], ["Si", "4c", 0, 0.8867, 0.25], ["C", "4c", 0, 0.2459, 0.25], ["Bi", "4c", 0, 0.6011, 0.25]], "relaxed_in": "r²SCAN", "starting_structure": "a calculated one from the Alexandria database"}, "ground_state": {"method": "r²SCAN", "program": "dft", "energy_above_hull_meV_per_atom": 38, "magnetic_order": "none"}, "notes_on_the_results": {"notes": ["The free electrons' plasma energy is 2.22 eV (2.1 along a, 2.3 along b and 2.2 along c). The mean ε₁ first rises through zero at 0.53 eV, but with an ε₂ of 21 that is too damped to count as a plasmon. The lowest zero that is sharp, or has little loss, is the plasmon at 15.16 eV.", "Up to 8 eV, the mean ε₂ of the transitions between bands has a local peak of 16 at 2.2 eV. It is already over 1 at 0.3 eV, the lowest energy that is looked at, so no onset is given. A clear window, in which it stays under 1 just above the plasmon, is looked for only where the plasmon lies under 5 eV.", "The absorption of a small sphere of it in water has no strong, clear peak between 0.5 and 5 eV, but rises to 58 μm² per μm³ by 5 eV. The sphere's plasmon needs ε₁ near −3.5 and a small ε₂.", "From 4.12 eV to 5.72 eV, ε₁ is negative for one polarisation and positive for another. But to count as hyperbolic it has to be larger in size than ε₂ in both, and no such range is 0.05 eV wide. Within that stretch it comes nearest at 4.69 eV, where ε is −3.0 + 11i along a, 2.7 + 9.7i along b and −0.80 + 9.2i along c."]}, "run_times": {"this_property": ["r²SCAN single point with independent-particle optics (14 atoms, 200 k-points, 100-point k-mesh for the optics, 191 bands, k·p interpolation between the k-points): 2.1 min on 4 vCPUs (AMD EPYC)."]}}